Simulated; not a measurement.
{"formula": "Si2BAs", "space_group": "I-42d", "property": "Seebeck coefficient against doping and temperature", "of": {"carriers": "holes"}, "method": {"name": "Boltzmann equation at a constant relaxation time, on r²SCAN's bands with spin–orbit coupling", "program": "The DFT code and BoltzTraP2 26.3.1", "known_error": "In our tests on 18 doped crystals with gaps under 1 eV in r²SCAN, it missed 76 measured coefficients by 24 μV/K in the median, and nine in ten by under 100."}, "notes": ["BoltzTraP2 interpolated the bands from 321 k-points that symmetry leaves distinct, and misses further points near the edges by about 2 meV.", "Each mass is that of one parabolic band with as many holes and the same conductivity or Seebeck coefficient. Those are of the holes alone, and count the undoped crystal's own among them.", "The values without an axis are for grains of all orientations side by side.", "While one sign of carrier conducts, the coefficient depends on how the relaxation time changes with energy, and not on its length. The second set of values has scattering in proportion to the density of states, which in doped crystals missed measurements by more, nearly always falling short, and sometimes had the wrong sign.", "Doping only moves the Fermi level in the static crystal's bands, which is crude at 10²¹ per cm³. Phonon drag and polarons are left out, and whether the crystal can be so doped or so heated isn't calculated."], "caution": "Some of these results are doubtful; see the notes after them.", "values": {"net_doping_per_cm3": [1e+18, 1e+19, 1e+20, 1e+21], "seebeck_coefficient_microvolt_per_K": {"300 K": [417, 264, 122, 41], "600 K": [10, 235, 208, 79], "900 K": [5, 67, 236, 111]}, "seebeck_coefficient_with_scattering_by_density_of_states_microvolt_per_K": {"300 K": [303, 153, 60, 25], "600 K": [-25, 142, 123, 49], "900 K": [-60, -17, 140, 70]}, "seebeck_coefficient_by_axis_microvolt_per_K": {"a": {"300 K": [409, 267, 123, 40], "600 K": [-61, 193, 206, 78], "900 K": [-54, 7, 224, 109]}, "c": {"300 K": [436, 257, 120, 44], "600 K": [353, 354, 210, 82], "900 K": [300, 314, 264, 114]}}, "conductivity_over_relaxation_time_1e18_per_ohm_m_s": {"300 K": [0.076, 0.72, 6.8, 64], "600 K": [0.7, 0.95, 6.7, 64], "900 K": [2.9, 2.9, 7.1, 63]}, "conductivity_over_relaxation_time_by_axis_1e18_per_ohm_m_s": {"a": {"300 K": [0.078, 0.73, 7.2, 66], "600 K": [0.87, 1.1, 7.0, 65], "900 K": [3.6, 3.6, 7.4, 64]}, "c": {"300 K": [0.072, 0.68, 6.2, 61], "600 K": [0.36, 0.75, 6.1, 61], "900 K": [1.4, 1.7, 6.3, 60]}}, "undoped_seebeck_coefficient_microvolt_per_K": {"300 K": -71, "600 K": -27, "900 K": -2}, "undoped_seebeck_coefficient_with_scattering_by_density_of_states_microvolt_per_K": {"300 K": 18, "600 K": -52, "900 K": -64}, "undoped_seebeck_coefficient_by_axis_microvolt_per_K": {"a": {"300 K": -176, "600 K": -96, "900 K": -60}, "c": {"300 K": 485, "600 K": 343, "900 K": 298}}, "undoped_conductivity_over_relaxation_time_1e18_per_ohm_m_s": {"300 K": 0.023, "600 K": 0.71, "900 K": 2.9}, "undoped_conductivity_over_relaxation_time_by_axis_1e18_per_ohm_m_s": {"a": {"300 K": 0.029, "600 K": 0.89, "900 K": 3.7}, "c": {"300 K": 0.011, "600 K": 0.33, "900 K": 1.4}}, "undoped_carriers_of_each_sign_per_cm3": {"300 K": 1.4e+17, "600 K": 4.6e+18, "900 K": 2e+19}, "fermi_level_below_the_valence_band_top_eV": {"300 K": [-0.05, 0.01, 0.11, 0.34], "600 K": [-0.1, -0.06, 0.08, 0.33], "900 K": [-0.11, -0.09, 0.03, 0.32]}, "conductivity_mass_in_electron_masses": {"300 K": [0.39, 0.39, 0.41, 0.44], "600 K": [0.41, 0.41, 0.42, 0.44], "900 K": [0.43, 0.43, 0.43, 0.45]}, "seebeck_mass_in_electron_masses": {"300 K": [0.7, 0.76, 0.99, 1.4], "600 K": [1.0, 1.0, 1.1, 1.4], "900 K": [1.2, 1.2, 1.2, 1.4]}, "highest_power_factor_over_relaxation_time_1e10_W_per_m_K2_s": {"300 K": 12, "600 K": 41, "900 K": 78}, "doping_at_that_power_factor_per_cm3": {"300 K": 5e+20, "600 K": 6e+20, "900 K": 9e+20}, "seebeck_coefficient_at_that_power_factor_microvolt_per_K": {"300 K": 61, "600 K": 103, "900 K": 120}, "with_a_coefficient_of_at_least_100_microvolt_per_K": {"highest_power_factor_over_relaxation_time_1e10_W_per_m_K2_s": {"300 K": 11}, "doping_at_that_power_factor_per_cm3": {"300 K": 2e+20}, "seebeck_coefficient_at_that_power_factor_microvolt_per_K": {"300 K": 100}}, "gap_of_these_bands_eV": 0.22}, "structure": {"cell": {"a": 5.085, "c": 10.043}, "sites": [["Si", "8d", 0.188, 0.25, 0.125], ["B", "4a", 0, 0, 0], ["As", "4b", 0, 0, 0.5]], "relaxed_in": "r²SCAN", "starting_structure": "a calculated one from the Alexandria database"}, "ground_state": {"method": "r²SCAN", "program": "dft", "energy_above_hull_meV_per_atom": 20, "magnetic_order": "none"}, "notes_on_the_results": {"notes": ["The undoped crystal's own electrons and holes change the coefficient by 10 μV/K or more up to 10¹⁸ per cm³ at 300 K, up to 10¹⁹ at 600 K and up to 10²⁰ at 900 K, and the second set's often at heavier doping and lower temperature too. Those values hang on the gap, and on giving electrons and holes the same relaxation time. r²SCAN usually makes a gap too narrow. HSE06 gives these bands a gap of 0.58 eV.", "The bands have a gap of 0.22 eV, against a gap of 0.27 eV without spin–orbit coupling.", "Within 0.3 eV of their top, the valence bands have maxima at Γ (one valley), at Γ (one valley, 0.06 eV lower) and at Γ (one valley, 0.23 eV lower).", "The undoped values hang on the gap, and the coefficient above all on the assumption that electrons and holes have the same relaxation time. At 300 K the two sets disagree even in its sign, so the bands alone don't settle it.", "The highest power factor is sought among the dopings of 10¹⁷ to 10²¹ per cm³ that give the coefficient the carriers' own sign, and leave the Fermi level within 0.5 eV of the gap. At 300 K its coefficient is under 100 μV/K in size, so the carriers' own conduction of heat would leave a poor thermoelectric.", "The remaining notes are on the crystal's structure and ground state.", "In r²SCAN, a gap as narrow as this crystal's is often half the real one, or less."]}, "run_times": {"this_property": ["r²SCAN+SOC single point with band energies, 4 runs (8 atoms, 128 k-points): from 10 s (bands at 38 k-points) to 25 s (bands at 161 k-points) on 16 vCPUs (AMD EPYC), summing to 64 s.", "BoltzTraP2, band interpolation and Boltzmann transport (8 atoms, 10 bands, 321 irreducible k-points): 17 s on 4 vCPUs (AMD EPYC).", "BoltzTraP2, band interpolation and search for valleys (8 atoms, 10 bands, 321 irreducible k-points): 19 s on 4 vCPUs (AMD EPYC).", "Together these used 19 vCPU-minutes."]}}